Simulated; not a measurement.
{"formula": "C10H13ClN4O3", "space_group": "P-1", "property": "refractive index and optical absorption", "method": {"name": "r²SCAN+rVV10 by independent particles, moved to HSE06's gap, without excitons, local fields, phonons or spin–orbit coupling", "program": "dft", "known_error": "In our tests on three crystals of molecules or rare-gas atoms the refractive index was 6 to 9% too high, partly because their relaxed cells are denser than the measured ones."}, "notes": ["Local fields, which are strong in a molecule or a molecular ion, would lower the index most along its bonds, and can halve the birefringence, though they hardly changed a carbonate's.", "The onsets rest on HSE06's gap, which is too narrow in such crystals, and leave out excitons, which lower a real edge and so take back much of that error, or reverse it. In our two tests, that gap lay 0.3 and 0.4 eV above the measured edge of absorption.", "Coordinates of k are in the reciprocal axes of the conventional cell.", "The remaining notes are on the crystal's structure and ground state.", "In a crystal of molecules, the gap in r²SCAN+rVV10 was typically 35 to 45% narrower than by G₀W₀ in our tests."], "structure": {"cell": {"a": 4.856, "b": 9.371, "c": 12.875, "alpha": 68.05, "beta": 85.39, "gamma": 86.14}, "sites": [["C", "2i", 0.0102, 0.4878, 0.3464], ["C", "2i", 0.0918, 0.0054, 0.6675], ["C", "2i", 0.1707, 0.3584, 0.4307], ["C", "2i", 0.1674, 0.5881, 0.1498], ["C", "2i", 0.2618, 0.1189, 0.7915], ["C", "2i", 0.3575, 0.6985, 0.9513], ["C", "2i", 0.3605, 0.6853, 0.2816], ["C", "2i", 0.3766, 0.2148, 0.0951], ["C", "2i", 0.4557, 0.2217, 0.8066], ["C", "2i", 0.4648, 0.2306, 0.912], ["H", "2i", 0.0274, 0.2844, 0.4942], ["H", "2i", 0.1035, 0.4459, 0.6089], ["H", "2i", 0.1241, 0.9548, 0.3286], ["H", "2i", 0.1361, 0.5569, 0.6923], ["H", "2i", 0.1106, 0.8866, 0.7269], ["H", "2i", 0.1485, 0.0066, 0.5837], ["H", "2i", 0.1722, 0.0848, 0.0141], ["H", "2i", 0.176, 0.7692, 0.9159], ["H", "2i", 0.2072, 0.292, 0.1056], ["H", "2i", 0.3206, 0.4004, 0.4696], ["H", "2i", 0.3533, 0.5893, 0.9403], ["H", "2i", 0.4117, 0.1696, 0.6319], ["H", "2i", 0.4025, 0.1194, 0.1745], ["O", "2i", -0.0003, 0.5144, 0.127], ["O", "2i", 0.0942, 0.0462, 0.8691], ["O", "2i", 0.3443, 0.6802, 0.3798], ["N", "2i", 0.1867, 0.5903, 0.2559], ["N", "2i", 0.274, 0.1038, 0.6912], ["N", "2i", 0.3224, 0.1582, 0.0075], ["N", "2i", 0.3552, 0.6754, 0.0707], ["Cl", "2i", 0.3705, 0.2397, 0.3667]], "relaxed_in": "r²SCAN+rVV10", "starting_structure": "a measured one from the Crystallography Open Database"}, "values": {"refractive_index_at_long_wavelengths": 1.74, "electronic_permittivity": 3.02, "refractive_index_at_589_nm": 1.77, "refractive_index_at_589_nm_by_polarisation": {"at 49° from a": 1.56, "at 42° from a": 1.83, "at 10° from c": 1.91}, "birefringence_at_long_wavelengths": 0.306, "birefringence_at_589_nm": 0.344, "abbe_number": 29, "onset_of_direct_absorption_at_1_per_μm_eV": 4.91, "onset_above_band_gap_eV": 0.0, "onset_of_direct_absorption_at_10_per_μm_eV": 4.93, "direct_absorption_at_589_nm_per_μm": 0, "efficiency_of_an_ideal_solar_cell_0.5_μm_thick_by_direct_absorption_percent": 0.0}, "ground_state": {"method": "r²SCAN+rVV10", "program": "dft", "energy_above_hull_meV_per_atom": 187, "magnetic_order": "none"}, "notes_on_the_results": {"notes": ["Every transition is moved up by 0.85 eV, which makes the least direct gap 4.91 eV, as in HSE06. That is also its band gap.", "The transition across r²SCAN+rVV10's least direct gap, at the zone-boundary point k = (0.5, 0.5, 0), is allowed: its Kane energy 2|p|²/m is 1.80 eV, as a mean over polarisations.", "Some polarisation reaches 1 per μm at 4.91 eV, and at 5.04 eV all of them do, a spread of 0.13 eV. The first polarisation lies at 10° from c and the last at 44° from a, 90° apart.", "Up to 12 eV, the mean ε₂, smoothed by 0.1 eV, has 5 peaks, of which the lowest in energy and the most prominent are 4.5 at 5.2 eV, 1.8 at 6.6 eV, 2.1 at 9.7 eV and 2.1 at 10.7 eV.", "The remaining notes are on the crystal's structure and ground state.", "Its volume ends 7% smaller than in the measured structure from which it began. The calculation leaves out thermal and zero-point expansion."]}, "run_times": {"this_property": ["HSE06 single point with band energies (62 atoms, 12 k-points, bands at 5 k-points): 53 s on 16 vCPUs (Intel Xeon).", "r²SCAN+rVV10 single point with independent-particle optics (62 atoms, 36 k-points, 18-point k-mesh for the optics, 237 bands, k·p interpolation between the k-points): 56 s on 16 vCPUs (Intel Xeon).", "r²SCAN+rVV10 single point with independent-particle optics (62 atoms, 36 k-points, 1 k-point for the optics, 90 empty bands): 41 s on 16 vCPUs (Intel Xeon).", "Together these used 40 vCPU-minutes."]}}